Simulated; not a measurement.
{"material": "amorphous C₉₂H₈ at 2.259 g/cm³", "family": "covalent amorphous films", "design": {"base": "C", "second": "H", "second_percent": 8, "third": null, "third_percent": 0, "fourth": null, "fourth_percent": 0, "packing": 68}, "nominal_atomic_percent": {"C": 92.0, "H": 8.0}, "method": "Learned potentials (NEPs) cooled 6 melts of about 105 atoms (starting temperature 4000 K) at 140 to 560 K/ps, at the design's density. Of several coolings of each, the amorphous one of lowest energy was annealed by the learned potential PET-MAD. The amorphous ones were 4 from NEP89. r²SCAN+rVV10 then relaxed each glass's atoms at 0 K. Springs hindered gas molecules from forming while it was hot, and where there is Si they also hinder any O from bonding to C or H. The density is an input. So fast a quench leaves far more dangling bonds than a real film has, and the composition may really crystallise or unmix. VASP then calculated the cells in r²SCAN+rVV10 at one k-point, without spin. A cell counts as relaxed if no force is over 0.15 eV/Å. A learned potential proposes how the ions follow a strain or a field, and directions in which it slides are pinned. That can leave one cell's modulus a fifth too high. The moduli are Voigt's averages, an upper bound. Neighbours are counted within 0.4 Å of the sum of their covalent radii but not across four-membered rings, and their means are over the atoms other than hydrogen. The mean bond length averages each kind of bond's median, and leaves out bonds to hydrogen. The formation energy is from the elements' crystals and molecules, whose runs had their own cutoff and k-meshes, with no correction. The electrons' responses are plain r²SCAN's. The spectrum is of independent electrons on a finer mesh, with the empty bands raised by HSE06's shift. The index is at 633 nm, from ε∞ in a finite field, with that spectrum's dispersion. A defect's absorption can pull a cell's index below √ε∞.", "check_against_measurements": {"summary": "Against measurements on deposited films, at their measured densities, this method's mean error, and its root-mean-square error in a change, were: Young's modulus 15% high and 31% (9 cases, and 4 with no value); index 31% high and 76% (10 cases, and 7 with no value); dielectric constant κ 4% low and 23% (13 cases, and 1 with no value). Over amorphous materials of all sorts, they were 1% high and 2% for 50 bond lengths, and 1% high and 13% for 53 coordination numbers. The index did no better than predicting no change. No formation energy or thermal conductivity was compared.", "properties": {"Young's modulus": {"bar": "missed, with an error in a change of 31%, against a bar of 22% and 143% for predicting no change", "least_change_taken_as_resolved": "37%"}, "dielectric constant κ": {"bar": "missed, with an error in a change of 23%, against a bar of 15% and 40% for predicting no change", "least_change_taken_as_resolved": "27%"}, "mean bond length": {"bar": "missed, with an error in a change of 2.7% among films, against a bar of 2% and 22% for predicting no change", "least_change_taken_as_resolved": "4%"}, "mean coordination number": {"bar": "missed, with an error in a change of 13% (15% among films), against a bar of 10% and 69% for predicting no change", "least_change_taken_as_resolved": "17%"}}, "failed": {"refractive index": "an error in a change of 76%, against a bar of 3.5% and 18% for predicting no change"}}, "density_g_per_cm3": {"mean": 2.259, "standard_error": 0.0, "cells": 4}, "youngs_modulus_gpa": {"mean": 276.557, "standard_error": 12.18, "cells": 4}, "mean_coordination": {"mean": 3.119, "standard_error": 0.036, "cells": 4}, "mean_bond_length_angstrom": {"mean": 1.44, "standard_error": 0.005, "cells": 4}, "formation_energy_ev_per_atom": {"mean": 0.501, "standard_error": 0.012, "cells": 4}, "pressure_gpa": {"mean": 1.779, "standard_error": 1.289, "cells": 4}, "reuss_lower_bound_on_youngs_modulus_gpa": 218.142, "neighbours": {"C": {"C": {"number": 3.031, "median_distance_angstrom": 1.44}, "H": {"number": 0.088, "median_distance_angstrom": 1.08}}, "H": {"C": {"number": 1.0, "median_distance_angstrom": 1.08}}}, "notes_on_the_results": {"remarks": ["2 of the 6 melts ended with crystallites or stacked layers, and are left out.", "Cell 1 gave no response to a field. Its gap in r²SCAN is under 0.25 eV, which is too narrow for a finite field.", "Cell 2 gave no response to a field. Its gap in r²SCAN is under 0.25 eV, which is too narrow for a finite field.", "Cell 3 gave no response to a field. Its gap in r²SCAN is under 0.25 eV, which is too narrow for a finite field.", "Cell 4 gave no response to a field. Its gap in r²SCAN is under 0.25 eV, which is too narrow for a finite field.", "HSE06's highest filled and lowest empty levels at Γ, which may be a defect's, lie 0.42, 0.40, 0.41, 0.51 eV apart in the cells. It puts the six levels on each side of the gap 0.47 eV further apart, on average, than r²SCAN does."]}, "run_times": ["melt and quenches on learned NEPs in LAMMPS, and an anneal on PET-MAD-S 1.6, 6 runs (103 to 110 atoms): 5,562 to 6,995 s each on 4 vCPUs (AMD EPYC).", "r²SCAN+rVV10 relaxation in VASP, 4 runs (103 to 110 atoms): 268 to 397 s each on 16 vCPUs (AMD EPYC, Intel Xeon).", "a step, with no result, 4 runs: 45 to 112 s each on 16 vCPUs (AMD EPYC).", "r²SCAN+rVV10 elastic constants in VASP, 4 runs (103 to 110 atoms): 643 to 802 s each on 16 vCPUs (AMD EPYC).", "HSE06 levels in VASP, 4 runs (103 to 110 atoms): 55 to 94 s each on 16 vCPUs (AMD EPYC, Intel Xeon).", "r²SCAN optical spectrum in VASP, 4 runs (103 to 110 atoms): 295 to 373 s each on 16 vCPUs (AMD EPYC)."]}